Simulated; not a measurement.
{"formula": "K2Y2PuS6", "space_group": "C2/m", "property": "band gap", "method": {"name": "HSE06, without phonons or spin–orbit coupling", "program": "dft", "known_error": "We have no test on such magnets, and in our tests on four magnetic dioxides of actinides HSE06 missed the measured gap by 0.3 eV on average."}, "notes": ["The least direct gap is taken within one spin.", "Spin–orbit coupling, which is left out, splits a partly filled f shell, and may change this gap markedly.", "Coordinates of k are in the reciprocal axes of the conventional cell.", "The remaining notes are on the crystal's structure and ground state.", "A partly filled 5f shell has several states in r²SCAN, and a calculation can end in one that is up to 0.1 eV per atom above the lowest, with another gap and another ranking of the magnetic orders.", "r²SCAN puts the filled 5f levels of plutonium too high and the empty ones too low, so the real gap may be much wider than r²SCAN's.", "r²SCAN+rVV10 can choose the wrong magnetic order, or give one to a crystal that really has none."], "caution": "The crystal's structure or ground state is in some doubt; see the notes after the results.", "values": {"band_gap_eV": 2.05, "gap_type": "indirect", "valence_top_at": "Γ", "conduction_bottom_at": "zone-boundary point k = (0, 1, 0)", "least_direct_gap_eV": 2.21, "least_direct_gap_at": "zone-boundary point k = (0, 1, 0)", "band_gap_with_spin_orbit_eV": null}, "structure": {"cell": {"a": 6.909, "b": 11.994, "c": 7.731, "beta": 107.62}, "sites": [["K", "4g", 0, 0.1686, 0], ["Y", "4h", 0, 0.3338, 0.5], ["Pu", "2c", 0, 0, 0.5], ["S", "4i", 0.259, 0, 0.3014], ["S", "8j", 0.2295, 0.1653, 0.6985]], "relaxed_in": "r²SCAN+rVV10", "starting_structure": "a calculated one from the Alexandria database"}, "ground_state": {"method": "r²SCAN+rVV10", "program": "dft", "energy_above_hull_meV_per_atom": 33, "band_gap_eV": 0.74, "band_gap_with_spin_orbit_eV": 0.67, "magnetic_order": "ferromagnetic", "kind_of_order_is_decided_in_this_method": false}, "notes_on_the_results": {"notes": ["Both edges belong to the majority spin.", "HSE06 with spin–orbit coupling isn't set up here for magnets. The change that the coupling makes in r²SCAN+rVV10 would leave a gap of 1.98 eV, but what it does to this partly filled shell there needn't hold in HSE06.", "The remaining notes are on the crystal's structure and ground state.", "The ground state's moments on plutonium are the spins alone, without the orbital moments that spin–orbit coupling brings. The real moments on plutonium, and their order, may be quite different, or they may vanish.", "The magnetic order is undecided, since the lowest states are too close to rank with confidence.", "The gap depends on the order: in r²SCAN+rVV10 and on the same k-points, another state, with opposed spins and no net moment, has a gap that is 0.17 eV wider.", "A distortion to a lower symmetry strains the crystal by up to 0.4% and shifts atoms by up to 0.01 Å, which is averaged out in the structure that is given."]}, "run_times": {"this_property": ["HSE06 single point with band energies, 3 runs (11 atoms, 3×3×3 k-mesh, spin-polarised): from 5.7 min (bands at 1 k-point) to 6.3 min (bands at 8 k-points) on 16 vCPUs (AMD EPYC), summing to 18 min.", "PBEsol+U single point, 2 runs (11 atoms, 12 k-points, spin-polarised): 13 to 16 s each on 4 vCPUs.", "PBEsol+U search for the lowest filling of the orbitals (11 atoms, 12 k-points, spin-polarised, light settings): 22 s on 4 vCPUs (AMD EPYC).", "Together these used 4.8 vCPU-hours."]}}